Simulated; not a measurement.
{"formula": "RuRhPt2", "space_group": "P4mm", "property": "optical response and colour of a metal", "method": {"name": "r²SCAN", "program": "dft", "known_error": "In our tests on 21 metals, its reflectance near 633 nm missed the measured one by 4 percentage points in the median, but by 19 to 28 in copper, TiN and AuAl₂, and in an earlier test by 38 in VN."}, "notes": ["The spectrum is that of independent particles, without local fields or spin–orbit coupling. The free electrons' damping isn't calculated, but taken as 0.1 eV. The transitions between bands are smeared by 0.1 eV, and their lifetimes, which would smooth peaks and dips, are left out.", "A reflectance is a flat surface's at normal incidence, and the colour is that of its mirror reflection in daylight. They and ε are means over polarisations. The film is free-standing and has that mean ε, and the sunlight is AM1.5G. The sphere is far smaller than the wavelength, and a value for a range is a mean over photon energy.", "The lowest plasmon is taken as the first energy at which ε₁ rises through zero with an ε₂ under 2, or under 5 if that zero is sharp."], "structure": {"cell": {"a": 2.716, "c": 7.829}, "sites": [["Ru", "1a", 0, 0, 0], ["Rh", "1b", 0.5, 0.5, 0.2274], ["Pt", "1a", 0, 0, 0.4847], ["Pt", "1b", 0.5, 0.5, 0.7527]], "relaxed_in": "r²SCAN", "starting_structure": "a calculated one from the Alexandria database"}, "values": {"unscreened_plasma_energy_of_free_electrons_eV": 6.97, "least_unscreened_plasma_energy_over_polarisations_eV": 5.55, "polarisation_of_plasmon_and_onset": "across c", "lowest_plasmon_eV": null, "interband_onset_eV": null, "reflectance_percent": {"450 nm": 75, "550 nm": 78, "633 nm": 80, "650 nm": 80}, "permittivity_at_633_nm": {"ε1": -30, "ε2": 30}, "interband_ε2": {"0.5 eV": 265, "0.75 eV": 153, "1 eV": 102, "1.25 eV": 69, "1.5 eV": 45, "2 eV": 28, "3 eV": 16, "5 eV": 4.4}, "plasmonic_quality_−ε1/ε2_at_633_nm": 1.0, "colour_CIELAB": {"L*": 91, "a*": 0, "b*": 2, "C*": 2}, "sunlight_absorbed_by_an_opaque_piece_percent": 18, "daylight_through_a_10_nm_film_percent": 11, "width_of_hyperbolic_range_eV": 0.0, "absorption_of_a_small_sphere_in_water_um2_per_um3": {"400 to 700 nm": 7.3, "700 to 1350 nm": 1.4}, "mean_interband_ε2_from_800_to_2500_nm": 115}, "ground_state": {"method": "r²SCAN", "program": "dft", "energy_above_hull_meV_per_atom": 0, "magnetic_order": "none"}, "notes_on_the_results": {"notes": ["The free electrons' plasma energy is 6.97 eV (7.6 across c and 5.5 along c). The plasmon is given for light polarised across c, where the crystal conducts best. That polarisation's ε₁ first rises through zero at 8.60 eV, but with an ε₂ of 2.9 that is too damped to count as a plasmon. With such a loss a zero counts only if its width is under a fifth of its energy, and this one's width is 2.28 eV. That polarisation has no plasmon up to 24 eV.", "For light polarised across c, the ε₂ of the transitions between bands is already over 1 at 0.3 eV, the lowest energy that is looked at, so no onset is given.", "The absorption of a small sphere of it in water has no strong, clear peak between 0.5 and 5 eV, but rises to 89 μm² per μm³ by 5 eV. The sphere's plasmon needs ε₁ near −3.5 and a small ε₂."]}, "run_times": {"this_property": ["r²SCAN single point with independent-particle optics (4 atoms, 968 k-points, 484-point k-mesh for the optics, 76 bands, k·p interpolation between the k-points): 60 s on 4 vCPUs (AMD EPYC)."]}}